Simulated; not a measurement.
{"formula": "Rb2SeI2Cl4", "space_group": "I4/m", "property": "effective masses", "method": {"name": "r²SCAN+rVV10 without spin–orbit coupling or phonons, as the bare bands' conductivity masses, averaged over each edge's carriers at 300 K", "program": "The DFT code and BoltzTraP2 26.3.1", "known_error": "In our tests against HSE06 with spin–orbit coupling, r²SCAN's mean masses were 8% off for the electrons of 12 semiconductors and 13% off for the holes of nine, which were mostly too light."}, "notes": ["A carrier's mass is the harmonic mean over directions.", "The distance to the next band is the least at one k-point, among the states within 0.1 eV of the edge.", "Spin–orbit coupling on its heavy atoms can change the masses markedly.", "Coordinates of k are in the reciprocal axes of the conventional cell.", "The remaining notes are on the crystal's structure and ground state.", "The gap of a halide in r²SCAN+rVV10 is typically 25 to 35% too narrow, by our tests.", "With spin–orbit coupling a gap in r²SCAN+rVV10 is usually too narrow, so it needn't be nearer the real one than the gap without."], "caution": "Some of these results are doubtful; see the notes after them.", "structure": {"cell": {"a": 7.555, "c": 10.117}, "sites": [["Rb", "4d", 0, 0.5, 0.25], ["Se", "2a", 0, 0, 0], ["I", "4e", 0, 0, 0.2762], ["Cl", "8h", 0.2048, 0.2466, 0]], "relaxed_in": "r²SCAN+rVV10", "starting_structure": "a calculated one, made by putting other elements into a structure from the Materials Project or the Crystallography Open Database and relaxing it with the learned potential PET-OMat"}, "values": {"electron_mass_mₑ": 0.37, "electron_masses_by_direction_mₑ": {"in the ab plane": 0.72, "along c": 0.19}, "electron_density_of_states_mass_mₑ": 1.1, "effective_density_of_conduction_states_at_300_K_per_cm3": 2.9e+19, "conduction_bottom_at": "zone-boundary point k = (0.5, 0, 0.5)", "distance_to_the_next_conduction_band_eV": 1.22, "hole_mass_mₑ": 1.6, "hole_masses_by_direction_mₑ": {"in the ab plane": 1.9, "along c": 1.2}, "hole_density_of_states_mass_mₑ": 2.5, "effective_density_of_valence_states_at_300_K_per_cm3": 9.9e+19, "valence_top_at": "zone-boundary point k = (0, 0, 1)", "distance_to_the_next_valence_band_eV": 0.0}, "ground_state": {"method": "r²SCAN+rVV10", "program": "dft", "energy_above_hull_meV_per_atom": 37, "magnetic_order": "none"}, "notes_on_the_results": {"notes": ["With spin–orbit coupling the valence top is at Γ, so the holes' masses may differ from these."]}, "run_times": {"this_property": ["r²SCAN+rVV10 single point with band energies (9 atoms, 3×3×3 k-mesh, bands at 32 k-points): 12 s on 4 vCPUs (Intel Xeon).", "r²SCAN+rVV10 single point with band energies, 5 runs (9 atoms, 3×3×3 k-mesh): from 12 s (bands at 265 k-points) to 25 s (bands at 320 k-points) on 16 vCPUs (Intel Xeon), summing to 80 s.", "BoltzTraP2, band interpolation and Boltzmann transport (9 atoms, 5 bands, 745 irreducible k-points): 27 s on 4 vCPUs (AMD EPYC).", "Together these used 24 vCPU-minutes."]}}